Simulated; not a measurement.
{"formula": "Li9CrN5", "space_group": "P-1", "property": "refractive index and optical absorption", "method": {"name": "r²SCAN by independent particles, moved to HSE06's gap, without excitons, local fields, phonons or spin–orbit coupling", "program": "dft", "known_error": "In our tests on 54 crystals with direct gaps over 1.2 eV, it missed the refractive index measured below the gap by 3% on average, while Abbe numbers were about a quarter too high, and absorption near the edge was often only half the measured."}, "notes": ["The onsets share the error of HSE06's gap. In our tests on eight compounds of Cr, Fe, Co or Ni without moments, HSE06's gap was always wider than the measured one, by 0.5 to 2.3 eV, about as much as it lay above plain r²SCAN's.", "Coordinates of k are in the reciprocal axes of the conventional cell.", "The remaining notes are on the crystal's structure and ground state.", "The gap in r²SCAN is typically 20 to 30% too narrow, by our tests."], "structure": {"cell": {"a": 5.831, "b": 6.744, "c": 7.521, "alpha": 77.42, "beta": 74.62, "gamma": 73.63}, "sites": [["Li", "2i", 0.0465, 0.4798, 0.1434], ["Li", "2i", 0.0476, 0.9235, 0.1436], ["Li", "2i", 0.1272, 0.8543, 0.436], ["Li", "2i", 0.1035, 0.371, 0.4318], ["Li", "2i", 0.2561, 0.2606, 0.7051], ["Li", "2i", 0.3282, 0.1618, 0.0334], ["Li", "2i", 0.3552, 0.6394, 0.0716], ["Li", "2i", 0.414, 0.0559, 0.3563], ["Li", "2i", 0.4128, 0.5529, 0.3668], ["Cr", "2i", 0.2544, 0.7516, 0.7523], ["N", "2i", 0.0487, 0.1647, 0.2786], ["N", "2i", 0.0895, 0.6546, 0.3026], ["N", "2i", 0.3003, 0.4947, 0.872], ["N", "2i", 0.3139, 0.9197, 0.8775], ["N", "2i", 0.4561, 0.7589, 0.5351]], "relaxed_in": "r²SCAN", "starting_structure": "a calculated one from the Materials Project"}, "values": {"refractive_index_at_long_wavelengths": 2.32, "electronic_permittivity": 5.4, "refractive_index_at_589_nm": 2.6, "refractive_index_at_589_nm_by_polarisation": {"at 28° from a": 2.58, "at 54° from c": 2.59, "at 29° from b": 2.64}, "birefringence_at_long_wavelengths": 0.027, "birefringence_at_589_nm": 0.062, "abbe_number": null, "onset_of_direct_absorption_at_1_per_μm_eV": 2.29, "onset_above_band_gap_eV": 0.05, "onset_of_direct_absorption_at_10_per_μm_eV": 2.48, "direct_absorption_at_589_nm_per_μm": 0, "efficiency_of_an_ideal_solar_cell_0.5_μm_thick_by_direct_absorption_percent": 16.1}, "ground_state": {"method": "r²SCAN", "program": "dft", "energy_above_hull_meV_per_atom": 4, "magnetic_order": "none"}, "notes_on_the_results": {"notes": ["Every transition is moved up by 0.87 eV, which makes the least direct gap 2.26 eV, as in HSE06. That is also its band gap, to within 0.02 eV.", "The transition across r²SCAN's least direct gap, at a point near k = (0.44, −0.04, 0.2), is forbidden or nearly so: its Kane energy 2|p|²/m is under 0.01 eV. No transition at that point up to 3.0 eV higher has a mean Kane energy of 1 eV.", "The polarisations' onsets lie close together: their spread, from where one reaches 1 per μm to where all do, is 0.06 eV.", "Up to 9 eV, the mean ε₂, smoothed by 0.1 eV, has peaks of 3.0 at 2.7 eV, 7.3 at 4.1 eV, 6.5 at 5.5 eV and 7.7 at 7.3 eV.", "The mean index rises by 0.2849 from 656 to 486 nm, for an Abbe number of 5.6, which doesn't count, since the crystal absorbs at or near those wavelengths.", "Sunlight (AM1.5G) offers 9.9 mA/cm² above the band gap of 2.24 eV, of which a film 500 nm thick on a mirror, with no reflection at its front, absorbs 9.0. With only the radiative loss of a perfect absorber with that gap, a film's efficiency would be 16.1%."]}, "run_times": {"this_property": ["HSE06 single point with band energies (30 atoms, 60 k-points, bands at 9 k-points): 44 s on 16 vCPUs (Intel Xeon).", "r²SCAN single point with independent-particle optics (30 atoms, 60 k-points, 145 bands, k·p interpolation between the k-points): 27 s on 16 vCPUs (Intel Xeon).", "r²SCAN single point with independent-particle optics (30 atoms, 60 k-points, 1 k-point for the optics, 46 empty bands): 8 s on 16 vCPUs (Intel Xeon).", "Together these used 21 vCPU-minutes."]}}